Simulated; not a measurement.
{"formula": "C11H9BrN4S", "space_group": "Pc", "property": "orbital make-up of the electronic states", "method": {"name": "r²SCAN+rVV10, with Löwdin's projections of the states", "program": "our DFT code", "known_error": "In our tests on 61 crystals, our DFT code and VASP agreed within 0.05 eV on a centre and 1 point on a share nine times in ten, but another choice of orbitals often changes a share by 10 to 60% of itself, and typically moves a centre by 0.1 eV, or by 0.3 for an early metal's d and 0.7 for a metal's p."}, "notes": ["Our DFT code projects the states on free atoms' orbitals, made orthogonal by Löwdin's method, and our own script averages over energy, so counts and shares are approximate.", "A shell's centre is the mean energy of the middle 80% of its filled states, over all its element's atoms, and its marks are the means around their 10% and 90% points. Its count includes its share of the bonds, so a formally empty shell has one too.", "Energies are from the valence-band top, and states are counted down to −12 eV. A shell may have gaps between its marks, so its centre is a mean and needn't be a level. Weight in a distant band can pull a mark far out, and the centre too.", "The shares of the highest filled and the lowest empty state are means over any states that are degenerate with them. Those within 0.3 eV can differ, since a flatter band nearby can outweigh that state.", "The rest of the states lies in shells that aren't named, such as most elements' outer s, or in no orbital, as between the atoms.", "These states are calculated without spin–orbit coupling, which would split Br 4p.", "The remaining notes are on the crystal's structure and ground state.", "In a crystal of molecules, the gap in r²SCAN+rVV10 was typically 35 to 45% narrower than by G₀W₀ in our tests."], "caution": "Some of these results are doubtful; see the notes after them.", "values": {"filled_shells": {"C 2p": {"electrons_per_atom": 2.7, "centre_eV": -5.23, "lower_mark_eV": -9.4, "upper_mark_eV": -1.5}, "H 1s": {"electrons_per_atom": 0.7, "centre_eV": -5.77, "lower_mark_eV": -9.6, "upper_mark_eV": -3.3}, "N 2p": {"electrons_per_atom": 3.3, "centre_eV": -4.47, "lower_mark_eV": -10.3, "upper_mark_eV": -0.8}, "S 3p": {"electrons_per_atom": 3.9, "centre_eV": -2.94, "lower_mark_eV": -6.8, "upper_mark_eV": -0.1}, "Br 4p": {"electrons_per_atom": 5.0, "centre_eV": -2.82, "lower_mark_eV": -6.0, "upper_mark_eV": -1.4}}, "shares_within_0.3_eV_of_the_valence_band_top_percent": {"S 3p": 48, "N 2p": 26, "C 2p": 20, "H 1s": 4, "the rest": 2}, "shares_within_0.3_eV_of_the_conduction_band_bottom_percent": {"C 2p": 65, "N 2p": 23, "S 3p": 3, "H 1s": 2, "Br 4p": 2, "the rest": 4}, "shares_of_the_highest_filled_state_percent": {"S 3p": 48, "N 2p": 26, "C 2p": 20, "H 1s": 4, "the rest": 2}, "shares_of_the_lowest_empty_state_percent": {"C 2p": 62, "N 2p": 25, "S 3p": 5, "H 1s": 2, "Br 4p": 2, "the rest": 4}}, "structure": {"cell": {"a": 3.936, "b": 13.285, "c": 10.775, "beta": 98.58}, "sites": [["C", "2a", 0, 0.0741, 0], ["C", "2a", 0.0654, 0.365, 0.5129], ["C", "2a", 0.1418, 0.401, 0.635], ["C", "2a", 0.1658, 0.2174, 0.089], ["C", "2a", 0.164, 0.2698, 0.4801], ["C", "2a", 0.203, 0.3267, 0.1098], ["C", "2a", 0.3272, 0.341, 0.7255], ["C", "2a", 0.3504, 0.21, 0.5723], ["C", "2a", 0.439, 0.2449, 0.6955], ["C", "2a", 0.6561, 0.1853, 0.7916], ["C", "2a", 0.7661, 0.0812, 0.7613], ["H", "2a", -0.0491, 0.3618, 0.1061], ["H", "2a", 0.0563, 0.4748, 0.6593], ["H", "2a", 0.1002, 0.2412, 0.3853], ["H", "2a", 0.3542, 0.34, 0.2014], ["H", "2a", 0.329, 0.3623, 0.0373], ["H", "2a", 0.3866, 0.368, 0.8209], ["H", "2a", 0.4257, 0.1358, 0.5452], ["H", "2a", 0.5871, 0.0462, 0.6868], ["H", "2a", 1.0195, 0.0826, 0.7315], ["N", "2a", 0.2009, 0.0539, 0.1051], ["N", "2a", 0.3077, 0.1451, 0.1611], ["N", "2a", 0.7619, 0.2306, 0.8967], ["N", "2a", 0.9704, 0.1765, 0.9848], ["S", "2a", 0.7763, 0.0061, 0.3916], ["Br", "2a", 0.8222, 0.4513, 0.39]], "relaxed_in": "r²SCAN+rVV10", "starting_structure": "a measured one from the Crystallography Open Database"}, "ground_state": {"method": "r²SCAN+rVV10", "program": "our DFT code", "energy_above_hull_meV_per_atom": 324, "magnetic_order": "none"}, "notes_on_the_results": {"notes": ["What a shell has below the lowest energy that is counted, as in the 2s bands of N, O and F, is left out, so its count can be short. That limit may run through a band here, so the marks and centres of N 2p may depend on it."]}, "run_times": {"this_property": ["Our DFT code, r²SCAN+rVV10 single point with density of states (52 atoms, 63 k-points, 420-point k-mesh for the density of states): 2.5 min on 16 vCPUs (AMD EPYC)."]}}